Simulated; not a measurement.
{"formula": "BaHfN2", "space_group": "P4/nmm", "property": "point defect", "of": {"defect": "K on Ba's site"}, "method": {"name": "r²SCAN supercell at one k-point, searched from several starting structures in PBEsol, relaxed in VASP, given its energies by single points in our DFT code, corrected for its size, and set against HSE06's band edges", "program": "VASP 6.6.1 for the supercells' structures, with our DFT code for their energies, our DFT code for the band edges and the permittivity, and pydefect 0.10.1 for the correction", "known_error": "Twenty-four acceptors' levels were 0.26 eV from measured ones on average, and mostly too deep; formation energies were 0.5 eV off for Schottky and Frenkel pairs, nearly all in halides, and a like calculation of neutral oxygen vacancies was 0.8 eV off. All those tests but the oxygen vacancies' had VASP's energies for the supercells, and not our DFT code's. The cells weren't relaxed again in our DFT code, which would usually change the energies only slightly."}, "notes": ["Charges from +1 to −1 were calculated, in a supercell of 64 atoms whose images lie 11.7 Å apart. There, at one mean-value k-point, away from Γ, VASP relaxed eight defect structures with PBEsol, and then, with r²SCAN, the best at each charge that the defect held. A relaxation stops, often at its first step in the second functional, once it is predicted to gain under 4 meV more in the first or 8 meV in the second, and that gain is counted. One that runs out of steps may have up to 50 meV left. The size correction (after Kumagai and Oba) uses a static permittivity of 20 to 31 by axis.", "Only the nearest neighbours are listed, so longer bonds may be left out.", "The remaining notes are on the crystal's structure and ground state.", "The gap in r²SCAN is typically 20 to 30% too narrow, by our tests."], "caution": "Some of these results are doubtful; see the notes after them.", "structure": {"origin_choice": 2, "cell": {"a": 4.132, "c": 8.394}, "sites": [["Ba", "2c", 0.25, 0.25, 0.3486], ["Hf", "2c", 0.25, 0.25, 0.9145], ["N", "2a", 0.75, 0.25, 0], ["N", "2c", 0.25, 0.25, 0.679]], "relaxed_in": "r²SCAN", "starting_structure": "a calculated one from the Materials Project"}, "values": {"host_band_gap_eV": 2.29, "stable_charges": [0, -1], "transition_levels": [{"charges": "0/-1", "above_valence_band_eV": 0.02, "below_conduction_band_eV": 2.27, "kind": "shallow acceptor"}], "formation_energy_with_fermi_level_at_valence_band_top_eV": {"0": 2.13, "-1": 2.15}, "formation_energy_with_fermi_level_in_mid_gap_eV": 1.01, "growth_for_these_energies": {"favours_the_defect": "most", "chemical_potentials_from_elements_at_0_K_eV": {"K": 0.0, "Ba": -0.95}, "in_equilibrium_with": ["elemental K", "N₂ gas at 1000 K and 1 bar", "solid KHf₂N₃ from our own calculations"]}}, "ground_state": {"method": "r²SCAN", "program": "our DFT code", "energy_above_hull_meV_per_atom": 0, "magnetic_order": "none"}, "notes_on_the_results": {"notes": ["Aligned by the mean electrostatic potential, HSE06's valence-band top lies 0.46 eV below r²SCAN's, and its conduction-band bottom 0.12 eV above r²SCAN's, whose gap is 1.70 eV with the supercell's settings. These values leave out spin–orbit coupling, which narrows the ground state's gap by 0.07 eV. Unless it is said below, a deep level stays put while those edges move, so its depth changes by that edge's shift.", "The formation energies and levels are from single points in our DFT code with r²SCAN, at the same k-point, on the structures that VASP relaxed: the perfect cell's and the defect's at charges of +1, 0 and −1. The elements' energies are our DFT code's too, as the chemical potentials are. The structures, the spins, the orbitals that decide which states count and the band masses are VASP's. So are r²SCAN's own gap and band edges above.", "The level (0/−1) is shallow: no deeper state of its hole was found by a search that began in PBEsol, and a hydrogen-like model with a calculated band mass of 1.1 free-electron masses binds it by roughly 0.021 eV.", "At a charge of −1, it has 9 N at 2.93 to 3.53 Å and 1 Hf at 3.54 Å, where Ba had 9 N at 2.77 to 3.58 Å and 1 Hf at 3.64 Å.", "With the Fermi level at the valence-band top, the formation energy is 3.69 eV at a charge of +1. By these runs that charge is never stable, and in a larger cell the defect may not keep it.", "N₂ is taken as no richer than at 1000 K and 1 bar, and all else is at 0 K. With the Fermi level less than 0.13 eV below the conduction-band bottom its energy is below zero, so it would form until it had pushed the Fermi level back."]}, "run_times": {"this_property": ["Our DFT code, r²SCAN single point, 5 runs: from 10 s (8 atoms, 64 k-points) to 1.7 min (64 atoms, 1 k-point, spin-polarised) on 4 vCPUs (Intel Xeon), summing to 3.9 min.", "Our DFT code, HSE06 single point with band energies (8 atoms, 64 k-points, bands at 1 k-point): 25 s on 16 vCPUs (AMD EPYC).", "Our DFT code, r²SCAN single point with band energies (8 atoms, 128 k-points, bands at 4 k-points): 8 s on 4 vCPUs (AMD EPYC).", "Our DFT code, r²SCAN DFPT Γ-point phonons, permittivity and Born charges with their ground state (8 atoms, 100 k-points, further k-points of its own for the field's response): 25 s on 16 vCPUs (AMD EPYC).", "pydefect, finite-size charge corrections, 10 runs: 2 to 3 s each on 4 vCPUs (Intel Xeon), summing to 23 s.", "Its runs, timed or not, include those on the perfect crystal, and any on an element, but not those behind its hull of competing phases."]}}